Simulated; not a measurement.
{"formula": "AgSnAsSe3", "space_group": "P2_1/m", "property": "point defect", "of": {"defect": "Se vacancy", "site": ["Se", "2e", 0.5654, 0.25, 0.3422]}, "method": {"name": "r²SCAN+rVV10 supercell at one k-point, searched from several starting structures in PBEsol, corrected for its size, and set against HSE06's band edges", "program": "VASP 6.6.1, with our DFT code for the band edges and the permittivity, and pydefect 0.10.1 for the correction", "known_error": "Seven anion vacancies' levels were 0.6 eV from measured ones on average; formation energies were 0.5 eV off for Schottky and Frenkel pairs, nearly all in halides, and a like calculation of neutral oxygen vacancies was 0.8 eV off."}, "notes": ["Only the nearest neighbours are listed, so longer bonds may be left out.", "The remaining notes are on the crystal's structure and ground state.", "r²SCAN+rVV10 puts Cu's and Ag's filled d levels too high, so such a compound's gap is typically 0.6 to 1.1 eV too narrow, and can close."], "caution": "Some of these results are doubtful; see the notes after them.", "structure": {"cell": {"a": 8.227, "b": 3.892, "c": 9.232, "beta": 102.38}, "sites": [["Ag", "2e", 0.0818, 0.25, 0.0995], ["Sn", "2e", 0.219, 0.25, 0.7776], ["As", "2e", 0.6863, 0.25, 0.6064], ["Se", "2e", 0.1069, 0.25, 0.3872], ["Se", "2e", 0.5654, 0.25, 0.3422], ["Se", "2e", 0.7253, 0.25, -0.007]], "relaxed_in": "r²SCAN+rVV10", "starting_structure": "a calculated one from the Alexandria database"}, "values": {"stable_charges": null, "transition_levels": null, "formation_energy_with_fermi_level_at_valence_band_top_eV": null, "formation_energy_with_fermi_level_in_mid_gap_eV": null}, "ground_state": {"method": "r²SCAN+rVV10", "program": "our DFT code", "energy_above_hull_meV_per_atom": 97, "magnetic_order": "none"}, "notes_on_the_results": {"notes": ["The perfect crystal gains by a distortion that a defect or a carrier set off in another calculation, so it is probably unstable at 0 K, and these numbers are for the undistorted form.", "Charges from +2 to 0 were calculated, in a supercell of 48 atoms whose images lie 11.0 Å apart. There, at one mean-value k-point, away from Γ, VASP relaxed nine defect structures with PBEsol, and then, with r²SCAN+rVV10, the best at each charge that the defect held. A relaxation stops, often at its first step in the second functional, once it is predicted to gain under 4 meV more in the first or 8 meV in the second, and that gain is counted. One that runs out of steps may have up to 50 meV left. The size correction (after Kumagai and Oba) uses a static permittivity of 20 to over 200 by axis. Of three sites it is on the one that is lowest at a charge of +2, by 0.04 and 0.05 eV in PBEsol. Its other charges were started only there, and on another site its levels may differ.", "The band edges are HSE06's, by our DFT code, 0.8 eV apart. Aligned by the mean electrostatic potential, HSE06's valence-band top lies 0.13 eV below r²SCAN+rVV10's, and its conduction-band bottom 0.13 eV above r²SCAN+rVV10's, whose gap is 0.58 eV with the supercell's settings. These values leave out spin–orbit coupling, which narrows the ground state's gap by 0.02 eV. Unless it is said below, a deep level stays put while those edges move, so its depth changes by that edge's shift.", "The defect's levels aren't settled, since at a charge of 0 the whole cell rearranged. Started from the same rearrangement, the perfect supercell gains nothing that matters in PBEsol, so the rearrangement is the defect's own, and reaches too far for this cell.", "The study goes on without counting those runs of the defect, so none of the numbers below is settled. That leaves no calculated state at a charge of 0, though one there may be stable. It may lie far lower, so any formation energy below may be far too high, and any charge beyond those that were calculated is a guess. As the Fermi level rises through the gap, the defect's charge goes from +2 to +1, then 0. (+2/+1) lies 0.47 eV above the valence-band top and 0.36 eV below the conduction-band bottom. (+1/0) isn't settled: at a charge of 0, a state that holds its electron may be missing. It isn't known whether the defect can turn negative.", "At a charge of +2, one Sn atom nearby moves 1.3 Å, and then has 4 Se at 2.76 to 3.08 Å. At a charge of +1, with one unpaired electron and 51% of the atoms' spin on one As, one Sn atom nearby moves 1.0 Å, and then has 4 Se at 2.72 to 3.08 Å.", "Formation energy, not settled: 0.84 eV with the Fermi level in mid-gap (0.01 eV at the valence-band top and 1.30 eV or less at the conduction-band bottom), under the conditions of growth that favour the defect most, with a chemical potential, counted from the element at 0 K, of −0.23 eV for Se, in equilibrium with elemental As, solid SnSe₂ from the Materials Project, solid AgAsSe₂ (structure by analogy) and solid AgSnSe₂ from the Materials Project. These energies put the crystal 97 meV per atom above its competing phases of other formulas, so it is taken as level with them, which narrows the chemical potentials' range or fixes them.", "At a charge of +1 the defect can capture a hole from the valence-band top, which frees 0.47 eV. Its luminescence isn't settled, since its levels aren't, so these numbers are only for information. The atoms then move, by 20.2 amu^½ Å in mass-weighted distance, and give 0.68 eV to phonons, which is more than that, so it gives off no light. By the forces that set off that motion, the phonons' mean energy is 6 meV, and so the Huang–Rhys factor is 115. The two states' parabolas cross 0.02 eV up, which is the classical barrier to capture without light. Any error in HSE06's gap passes into these energies.", "Not every starting structure settled in the search for a distortion that traps an electron at a charge of +2, so a lower state at a charge of +1 may have been missed.", "These further numbers aren't settled. A state at a charge of 0 isn't counted, since the whole cell rearranged. If it is counted, then by r²SCAN+rVV10's own states, at +2, +1 and 0, (+1/0) lies 0.16 eV inside the valence band, and (+2/0) lies 0.15 eV above the valence-band top. The formation energy in mid-gap is then 0.31 eV, under the conditions of growth that favour the defect most."]}, "run_times": {"this_property": ["Our DFT code, r²SCAN single point, 2 runs (12 atoms): 10 s (36 k-points) and 23 s (140 k-points) on 4 vCPUs (AMD EPYC).", "Our DFT code, r²SCAN single point with band energies (12 atoms, 80 k-points, bands at 140 k-points): 16 s on 16 vCPUs (AMD EPYC).", "Our DFT code, r²SCAN single point with band energies, 3 runs (12 atoms): from 24 s (80 k-points, bands at 31 k-points) to 37 s (72 k-points, bands at 4 k-points) on 4 vCPUs, summing to 85 s.", "Our DFT code, HSE06 single point with band energies (12 atoms, 70 k-points, bands at 5 k-points): 2.6 min on 16 vCPUs (AMD EPYC).", "Our DFT code, HSE06 single point (12 atoms, 70 k-points): 98 s on 16 vCPUs (AMD EPYC).", "Our DFT code, r²SCAN DFPT Γ-point phonons, permittivity and Born charges with their ground state (12 atoms, 140 k-points, 360-point k-mesh for the density and further k-points of its own for the field's response): 11 min on 16 vCPUs (Intel Xeon).", "Our DFT code, r²SCAN DFPT Γ-point phonons with their ground state (12 atoms, 540 k-points): 4.0 min on 16 vCPUs (AMD EPYC).", "pydefect, finite-size charge corrections, 10 runs: 2 to 3 s each on 4 vCPUs (AMD EPYC), summing to 28 s.", "Its runs, timed or not, include those on the perfect crystal, and any on an element, but not those behind its hull of competing phases."]}}